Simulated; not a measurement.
{"formula": "AuRhTe2", "space_group": "R-3m", "property": "band gap", "method": {"name": "HSE06, without phonons or spin–orbit coupling, but for the values that name the coupling", "program": "dft", "known_error": "In our tests HSE06 closed several narrow gaps, of up to 0.3 eV, and an optical one of 0.75 eV. A zero can also be false where the real crystal has a lower symmetry."}, "notes": ["The calculation keeps the crystal's symmetry, so it could miss a gap that needs orbitals or charges to order, or atoms to pair."], "values": {"band_gap_eV": 0.0, "band_gap_with_spin_orbit_eV": 0.0}, "structure": {"cell": {"a": 3.962, "c": 23.414}, "sites": [["Au", "3a", 0, 0, 0], ["Rh", "3b", 0, 0, 0.5], ["Te", "6c", 0, 0, 0.11]], "relaxed_in": "r²SCAN+rVV10", "starting_structure": "a calculated one from the Alexandria database"}, "ground_state": {"method": "r²SCAN+rVV10", "program": "dft", "energy_above_hull_meV_per_atom": 136, "band_gap_eV": 0.0, "band_gap_with_spin_orbit_eV": 0.0, "magnetic_order": "none"}, "notes_on_the_results": {"notes": ["The bands touch, cross or nearly do, so any gap is under 0.05 eV.", "The band edges aren't followed once the gap has closed, so how far the bands overlap or have crossed is unknown.", "When HSE06 is made self-consistent with spin–orbit coupling, any gap is still under 0.05 eV.", "The remaining notes are on the crystal's structure and ground state.", "Spin–orbit coupling takes the ground state's density of states at the Fermi level from 0.15 to 0.19 per eV per atom."]}, "run_times": {"this_property": ["HSE06 single point with band energies (4 atoms, 196 k-points, bands at 3 k-points): 17 s on 16 vCPUs (AMD EPYC).", "HSE06 single point (4 atoms, 196 k-points): 12 s on 16 vCPUs (AMD EPYC).", "HSE06+SOC single point with band energies (4 atoms, 196 k-points, bands at 2 k-points): 2.1 min on 16 vCPUs (AMD EPYC).", "Together these used 42 vCPU-minutes."]}}